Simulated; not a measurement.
{"material": "Pm-3m ScPt₃(111) on P-3m1 Sb₂Te(0001)", "family": "joints between two conductors", "design": {"substrate": "Sb2Te", "film": "ScPt3", "fit": 1}, "method": "One abrupt interface between two stoichiometric slabs in vacuum, at 0 K, with the film strained to the substrate. Indices are on the axes of each space group's standard setting. Each crystal was relaxed beforehand in r²SCAN+rVV10 in VASP. The learned potential PET-MAD ranked its faces and endings, and with D3 chose the arrangement, and but for magnetic metals and some other magnets set the film's thinning and inner displacements and each slab's far face, which DFT holds as they are. r²SCAN+rVV10 in our DFT code (PAW, 480 eV, dipole correction) relaxed up to 6 Å on each side of the interface, and the same atoms of each slab alone, for up to three pairs of endings. The values are those of the pair with the highest work of separation less the cost of its two cuts, which is the potential's less what the bare slabs gain in DFT.", "check_against_measurements": {"summary": "The works were compared with published values for 30 pairs. The 6 pairs of solid elements, whose values rest on estimated surface energies, were 0.27 J/m² off (root mean square), but the 24 of a metal on a carbide, nitride or boride, mostly measured as liquid drops and then raised by 28% (the median by which the solid metals' calculated surface energies exceed their liquids' measured surface tensions), were 1.3 J/m² too high on average, and their differences hardly beat predicting none (1.15 against 1.26 J/m²). The work functions of 41 faces, nearly all of elements, were 0.31 eV off, and 0.11 eV too low on average. Works between other compounds, and the distance, are unchecked. About a fifth of the library was added after this comparison: most of its magnets, ordered alloys and semimetals, every crystal of over 24 atoms, and those with Pr, Nd or a noble gas.", "properties": {"work of separation": {"bar": "missed, with an error in a change of 1.18 J/m², against a bar of 0.45 and 1.44 for predicting no change", "least_change_taken_as_resolved": "1.45 J/m²"}, "contact potential": {"bar": "missed, with an error in a change of 0.41 eV, against a bar of 0.30 and 0.82 for predicting no change", "least_change_taken_as_resolved": "0.45 eV"}}}, "warnings": ["Nothing tests how far the two crystals would react in time, or whether this interface could be grown. Other faces, endings or oxygen contents can give very different values."], "caution": "Some of these results are doubtful; see the notes after them.", "substrate": {"formula": "Sb2Te", "space_group": "P-3m1", "lattice_lengths_A": [4.316, 4.316, 17.768], "face": "(0001)", "cells_in_the_ending": 1, "outer_planes_before_relaxing": "Sb, Sb at 1.5 Å", "on_the_relaxed_bare_face": "each element's outermost atom lies at a depth of 0.0 Å for Sb and 7.9 Å for Te", "bare_work_function_eV": 4.34}, "film": {"formula": "ScPt3", "space_group": "Pm-3m", "lattice_lengths_A": [3.973, 3.973, 3.973], "face": "(111)", "cells_in_the_ending": 1, "outer_planes_before_relaxing": "ScPt₃, ScPt₃ at 2.3 Å", "on_the_relaxed_bare_face": "each element's outermost atom lies at a depth of 0.0 Å for Sc and 0.1 Å for Pt", "note": "The lattice lengths are the unstrained crystal's, and the bare levels the strained film's.", "bare_work_function_eV": 4.86}, "fit": "4 cells of ScPt₃(111) on 7 of Sb₂Te(0001), with [1-10] along [5-4-10], in 112.9 Å² and 159 atoms; the film is strained by +1.6% and +1.6% in the plane and −1.0% along its normal", "values": {"work_of_separation_J_per_m2": 1.77, "shortest_distance_across_A": 2.54, "contact_potential_eV": 0.52}, "standard_errors": {"contact_potential_eV": 0.08}, "definitions": {"work_of_separation_J_per_m2": "The energy to part the interface into two relaxed slabs, with the film still strained.", "shortest_distance_across_A": "The shortest distance between an atom of the substrate and one of the film.", "contact_potential_eV": "The film's work function less the substrate's, on the bare faces that join.", "standard_errors": "Rough allowances for tied endings, a field in a slab, charge in r²SCAN's bands or a semimetal's gap on the k-mesh. They aren't statistical, and leave out the method's own error."}, "search": ["the learned potential PET-MAD, with D3's dispersion, relaxed 32 placings of 2 pairs of endings, and has a work of separation of 1.84 J/m² for this one", "Sb₂Te ends, before relaxing and in one cell of its face, in Sb, Sb at 1.5 Å", "ScPt₃ ends, before relaxing and in one cell of its face, in ScPt₃, ScPt₃ at 2.3 Å"], "other_endings": ["in the same DFT with Sb₂Te ending in Te, Sb at 1.7 Å, which ranks 0.31 J/m² behind: contact potential +0.47 eV and work of separation 1.46 J/m², with a bare work function of 4.40 eV for Sb₂Te and Pt–Te nearest across (its joined cell's furthest atom, of Te, moved 0.52 Å)"], "bonding": "shortest distance across 2.54 Å (Pt–Sb, the film's atom first); contacts within 1.17 times their covalent radii and 0.7 Å of both atoms' shortest: Pt–Sb 10.6 per nm² at 2.54–2.96 Å, Sc–Sb 2.7 per nm² at 2.86–3.04 Å", "structure": {"cell_A": [[-2.158, 11.213, 0.0], [-8.631, -7.475, 0.0], [0.0, 0.0, 43.2]], "symbols": "Te Sb Te Sb Te Sb Sb Sb Sb Te Sb Te Sb Te Sb Sb Sb Sb Te Sb Te Sb Te Sb Sb Sb Sb Te Sb Te Sb Te Sb Sb Sb Sb Te Sb Te Sb Te Sb Sb Sb Sb Te Sb Te Sb Te Sb Sb Sb Sb Te Sb Te Sb Te Sb Sb Sb Sb Sc Pt Pt Pt Sc Pt Pt Pt Sc Pt Pt Pt Sc Pt Pt Pt Sc Pt Pt Pt Sc Pt Pt Pt Sc Pt Pt Pt Sc Pt Pt Pt Sc Pt Pt Pt Sc Pt Pt Pt Sc Pt Pt Pt Sc Pt Pt Pt Sc Pt Pt Pt Sc Pt Pt Pt Sc Pt Pt Pt Sc Pt Pt Pt Sc Pt Pt Pt Sc Pt Pt Pt Sc Pt Pt Pt Sc Pt Pt Pt Sc Pt Pt Pt Sc Pt Pt Pt Sc Pt Pt Pt Sc Pt Pt Pt", "substrate_atoms": 63, "positions_from_the_learned_potential_A": [[-6.47, -1.24, 7.24], [-4.31, -2.49, 8.92], [-6.47, -3.74, 10.88], [-6.47, -1.25, 12.8], [-4.32, -2.49, 14.49], [-6.47, -3.74, 17.04], [-6.47, -1.25, 18.52], [-4.46, -2.53, 20.68], [-6.61, -3.76, 22.31], [-8.63, 2.49, 7.24], [-6.47, 1.25, 8.92], [-8.63, 0.0, 10.88], [-8.63, 2.49, 12.8], [-6.47, 1.25, 14.49], [-8.63, 0.0, 17.04], [-8.67, 2.49, 18.6], [-6.44, 1.21, 20.63], [-8.65, -0.04, 22.14], [-4.32, 2.49, 7.24], [-2.15, 1.25, 8.92], [-4.32, 0.0, 10.88], [-4.32, 2.49, 12.8], [-2.16, 1.25, 14.49], [-4.32, 0.0, 17.04], [-4.29, 2.51, 18.59], [-2.03, 1.28, 20.82], [-4.28, 0.0, 22.15], [-6.47, 6.23, 7.24], [-4.31, 4.99, 8.92], [-6.47, 3.74, 10.88], [-6.47, 6.23, 12.8], [-4.32, 4.98, 14.49], [-6.47, 3.74, 17.04], [-6.49, 6.23, 18.57], [-4.33, 5.0, 20.66], [-6.11, 3.45, 22.36], [-8.63, -4.98, 7.24], [-8.63, 4.99, 8.92], [-8.63, -7.47, 10.88], [-8.63, -4.98, 12.8], [-8.63, 4.98, 14.49], [0.0, 0.0, 17.04], [-8.57, -5.03, 18.61], [-8.54, 4.92, 20.84], [-10.65, 3.67, 22.51], [-2.16, 6.23, 7.24], [-8.63, -2.49, 8.92], [-2.16, 3.74, 10.88], [-2.16, 6.23, 12.8], [-8.63, -2.49, 14.49], [-2.16, 3.74, 17.04], [-2.15, 6.23, 18.57], [-8.65, -2.47, 20.59], [-2.13, 4.04, 22.27], [-2.16, -1.24, 7.24], [-2.15, 8.73, 8.92], [-4.32, 7.48, 10.88], [-2.16, -1.25, 12.8], [-2.16, 8.72, 14.49], [-4.32, 7.48, 17.04], [-2.17, -1.2, 18.61], [-2.29, 8.68, 20.83], [-4.66, 7.43, 22.37], [-4.01, 4.91, 35.96], [-5.06, -2.6, 35.94], [-6.69, 5.88, 35.94], [-4.59, 7.7, 35.94], [-6.17, 7.4, 33.73], [-2.93, 3.66, 33.69], [-3.47, 6.46, 33.69], [-5.62, 4.59, 33.69], [-7.24, 4.28, 31.45], [-5.09, 6.15, 31.45], [-4.55, 3.35, 31.45], [-5.63, -4.13, 31.45], [-4.01, 4.9, 29.17], [-5.09, -2.57, 29.17], [-6.7, 5.84, 29.17], [-4.55, 7.71, 29.17], [-6.13, 7.4, 26.89], [-2.94, 3.64, 26.9], [-3.43, 6.45, 26.9], [-5.62, 4.61, 26.92], [-7.32, 4.34, 24.79], [-5.09, 6.12, 24.64], [-4.53, 3.35, 24.6], [-5.64, -4.12, 24.68], [-2.93, -0.7, 35.96], [-6.14, 3.0, 35.94], [-5.62, 0.27, 35.94], [-3.51, 2.1, 35.94], [-5.09, 1.79, 33.73], [-4.01, 9.27, 33.69], [-2.39, 0.85, 33.69], [-4.54, -1.01, 33.69], [-6.16, -1.33, 31.45], [-4.01, 0.54, 31.45], [-3.47, -2.26, 31.45], [-6.7, 1.48, 31.45], [-2.93, -0.7, 29.17], [-6.16, 3.03, 29.17], [-5.63, 0.23, 29.17], [-3.47, 2.1, 29.17], [-5.1, 1.8, 26.88], [-3.99, 9.25, 26.93], [-2.43, 0.85, 26.92], [-4.55, -1.03, 26.92], [-6.17, -1.33, 24.72], [-4.0, 0.48, 24.65], [-3.43, -2.29, 24.61], [-6.69, 1.54, 24.65], [-8.33, 1.17, 35.96], [-0.75, 1.14, 35.94], [-2.38, 9.62, 35.94], [-8.9, 3.96, 35.94], [-10.48, 3.66, 33.73], [-7.25, -0.08, 33.69], [-7.79, 2.72, 33.69], [-9.94, 0.86, 33.69], [-2.93, 8.02, 31.45], [-9.4, 2.41, 31.45], [-8.86, -0.39, 31.45], [-1.31, -0.39, 31.45], [-8.32, 1.17, 29.17], [-0.77, 1.17, 29.17], [-2.39, 9.57, 29.17], [-8.86, 3.97, 29.17], [-10.48, 3.66, 26.89], [-7.23, -0.09, 26.92], [-7.8, 2.73, 26.94], [-9.93, 0.84, 26.92], [-2.85, 8.02, 24.71], [-9.4, 2.44, 24.63], [-8.81, -0.33, 24.65], [-1.33, -0.42, 24.67], [-7.25, -4.44, 35.96], [-1.83, 6.74, 35.94], [-1.3, 4.01, 35.94], [-7.83, -1.64, 35.94], [-9.4, -1.95, 33.73], [-8.33, 5.53, 33.69], [-6.71, -2.88, 33.69], [-8.86, -4.75, 33.69], [-1.85, 2.41, 31.45], [-8.32, -3.2, 31.45], [-7.78, -6.0, 31.45], [-2.39, 5.21, 31.45], [-7.24, -4.44, 29.17], [-1.85, 6.77, 29.17], [-1.31, 3.97, 29.17], [-7.78, -1.64, 29.17], [-9.39, -1.97, 26.88], [-8.33, 5.56, 26.95], [-6.71, -2.87, 26.93], [-8.88, -4.74, 26.91], [-1.88, 2.35, 24.71], [-8.31, -3.21, 24.6], [-7.81, -5.98, 24.63], [-2.38, 5.21, 24.63]], "relaxed_positions_A": [[-6.47, -1.24, 7.24], [-4.31, -2.49, 8.92], [-6.47, -3.74, 10.88], [-6.47, -1.25, 12.8], [-4.32, -2.49, 14.49], [-6.47, -3.74, 17.04], [-6.47, -1.25, 18.53], [-4.56, -2.55, 20.74], [-6.68, -3.84, 22.4], [-8.63, 2.49, 7.24], [-6.47, 1.25, 8.92], [-8.63, 0.0, 10.88], [-8.63, 2.49, 12.8], [-6.47, 1.25, 14.49], [-8.63, 0.0, 17.04], [-8.65, 2.51, 18.59], [-6.42, 1.16, 20.7], [-8.66, -0.02, 22.2], [-4.32, 2.49, 7.24], [-2.15, 1.25, 8.92], [-4.32, 0.0, 10.88], [-4.32, 2.49, 12.8], [-2.16, 1.25, 14.49], [-4.32, 0.0, 17.04], [-4.29, 2.5, 18.61], [-1.99, 1.31, 20.91], [-4.23, -0.02, 22.2], [-6.47, 6.23, 7.24], [-4.31, 4.99, 8.92], [-6.47, 3.74, 10.88], [-6.47, 6.23, 12.8], [-4.32, 4.98, 14.49], [-6.47, 3.74, 17.04], [-6.48, 6.23, 18.58], [-4.36, 5.02, 20.77], [-6.11, 3.39, 22.45], [-8.63, -4.98, 7.24], [-8.63, 4.99, 8.92], [-8.63, -7.47, 10.88], [-8.63, -4.98, 12.8], [-8.63, 4.98, 14.49], [0.0, 0.0, 17.04], [-8.61, -5.02, 18.59], [-8.52, 4.87, 20.9], [-10.6, 3.67, 22.63], [-2.16, 6.23, 7.24], [-8.63, -2.49, 8.92], [-2.16, 3.74, 10.88], [-2.16, 6.23, 12.8], [-8.63, -2.49, 14.49], [-2.16, 3.74, 17.04], [-2.16, 6.23, 18.6], [-8.65, -2.45, 20.64], [-2.12, 4.06, 22.33], [-2.16, -1.24, 7.24], [-2.15, 8.73, 8.92], [-4.32, 7.48, 10.88], [-2.16, -1.25, 12.8], [-2.16, 8.72, 14.49], [-4.32, 7.48, 17.04], [-2.16, -1.24, 18.6], [-2.35, 8.68, 20.95], [-4.76, 7.48, 22.48], [-4.01, 4.91, 36.03], [-5.06, -2.6, 36.01], [-6.69, 5.88, 36.0], [-4.58, 7.71, 36.0], [-6.16, 7.4, 33.79], [-2.93, 3.67, 33.76], [-3.47, 6.46, 33.76], [-5.62, 4.6, 33.76], [-7.24, 4.28, 31.51], [-5.08, 6.15, 31.51], [-4.54, 3.35, 31.51], [-5.62, -4.12, 31.51], [-4.0, 4.91, 29.24], [-5.08, -2.57, 29.24], [-6.7, 5.84, 29.24], [-4.54, 7.71, 29.24], [-6.13, 7.41, 26.95], [-2.94, 3.66, 26.96], [-3.43, 6.45, 26.96], [-5.61, 4.61, 26.97], [-7.32, 4.35, 24.85], [-5.08, 6.12, 24.7], [-4.52, 3.35, 24.66], [-5.61, -4.12, 24.75], [-2.93, -0.69, 36.03], [-6.14, 3.01, 36.01], [-5.61, 0.28, 36.0], [-3.51, 2.1, 36.0], [-5.08, 1.8, 33.79], [-4.01, 9.27, 33.76], [-2.39, 0.86, 33.76], [-4.54, -1.01, 33.76], [-6.16, -1.32, 31.51], [-4.0, 0.55, 31.51], [-3.46, -2.26, 31.51], [-6.7, 1.48, 31.51], [-2.92, -0.7, 29.24], [-6.16, 3.04, 29.24], [-5.62, 0.24, 29.24], [-3.46, 2.1, 29.24], [-5.1, 1.8, 26.93], [-3.99, 9.27, 26.98], [-2.42, 0.87, 26.99], [-4.54, -1.03, 26.97], [-6.15, -1.32, 24.78], [-3.99, 0.51, 24.7], [-3.42, -2.26, 24.67], [-6.7, 1.54, 24.69], [-8.32, 1.18, 36.03], [-0.74, 1.14, 36.01], [-2.37, 9.62, 36.0], [-8.9, 3.97, 36.0], [-10.48, 3.66, 33.79], [-7.24, -0.07, 33.76], [-7.78, 2.73, 33.76], [-9.93, 0.86, 33.76], [-2.92, 8.02, 31.51], [-9.4, 2.42, 31.51], [-8.86, -0.39, 31.51], [-1.31, -0.39, 31.51], [-8.32, 1.17, 29.24], [-0.77, 1.17, 29.24], [-2.38, 9.58, 29.24], [-8.86, 3.97, 29.24], [-10.48, 3.67, 26.95], [-7.23, -0.07, 26.97], [-7.79, 2.73, 26.99], [-9.93, 0.85, 26.99], [-2.84, 8.03, 24.78], [-9.39, 2.42, 24.7], [-8.81, -0.34, 24.71], [-1.34, -0.4, 24.74], [-7.25, -4.43, 36.03], [-1.82, 6.75, 36.01], [-1.3, 4.02, 36.0], [-7.82, -1.64, 36.0], [-9.4, -1.94, 33.79], [-8.32, 5.54, 33.76], [-6.7, -2.88, 33.76], [-8.85, -4.74, 33.76], [-1.84, 2.42, 31.51], [-8.32, -3.19, 31.51], [-7.78, -5.99, 31.51], [-2.38, 5.22, 31.51], [-7.24, -4.44, 29.24], [-1.84, 6.78, 29.24], [-1.31, 3.97, 29.24], [-7.78, -1.63, 29.24], [-9.39, -1.96, 26.94], [-8.33, 5.56, 27.02], [-6.7, -2.87, 26.99], [-8.87, -4.74, 26.98], [-1.86, 2.36, 24.79], [-8.3, -3.19, 24.66], [-7.79, -5.96, 24.71], [-2.39, 5.24, 24.68]], "largest_force_eV_per_A": 0.025}, "notes_on_the_results": {"warnings": ["Sb₂Te has few states at its Fermi level, which its faces, strain or doping can therefore move, and it's calculated without spin–orbit coupling. On this k-mesh its slab shows a gap of 0.17 eV, within which that level is unsure, and the standard errors allow half of it."]}, "run_times": ["structure search with the learned potential PET-MAD and D3 (159 atoms): 271 s on 16 vCPUs (AMD EPYC).", "r²SCAN+rVV10 relaxation of a slab in our DFT code, 5 runs (63 to 159 atoms): 36 to 518 s each on 16 vCPUs (AMD EPYC, Intel Xeon).", "r²SCAN+rVV10 single point of a slab in our DFT code, 2 runs (159 atoms): 214 to 436 s each on 60 vCPUs (Intel Xeon).", "r²SCAN+rVV10 single point of a slab in our DFT code, 3 runs (63 to 96 atoms): 42 to 103 s each on 16 vCPUs (AMD EPYC)."]}